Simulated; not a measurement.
{"formula": "CuSbS3", "space_group": "R-3", "property": "point defect", "of": {"defect": "Mg on Cu's site"}, "method": {"name": "r²SCAN+rVV10 supercell at one k-point, searched from several starting structures in PBEsol, corrected for its size, and set against HSE06's band edges", "program": "VASP 6.6.1, with our DFT code for the band edges and the permittivity, and pydefect 0.10.1 for the correction"}, "notes": ["Charges from +1 to −1 were calculated, in a supercell of 60 atoms whose images lie 11.3 Å apart. There, at one mean-value k-point, away from Γ, VASP relaxed eleven defect structures with PBEsol, and then, with r²SCAN+rVV10, the best at each charge that the defect held. A relaxation stops, often at its first step in the second functional, once it is predicted to gain under 4 meV more in the first or 8 meV in the second, and that gain is counted. One that runs out of steps may have up to 50 meV left. The size correction (after Kumagai and Oba) uses a static permittivity of 7.3 to 18.4 by axis, from our DFT code's perturbation theory with r²SCAN. That functional gives this crystal a direct gap of only 0.34 eV, so the permittivity is a rough one, from a coarse k-mesh that avoids the points of high symmetry.", "Only the nearest neighbours are listed, so longer bonds may be left out.", "The remaining notes are on the crystal's structure and ground state.", "r²SCAN+rVV10 puts Cu's and Ag's filled d levels too high, so such a compound's gap is typically 0.6 to 1.1 eV too narrow, and can close."], "caution": "Some of these results are doubtful; see the notes after them.", "values": {"host_band_gap_eV": 0.87, "stable_charges": [1, 0], "transition_levels": [{"charges": "+1/0", "above_valence_band_eV": 0.86, "below_conduction_band_eV": 0.01, "kind": "shallow donor"}], "formation_energy_with_fermi_level_at_valence_band_top_eV": {"+1": -0.23, "0": 0.63}, "formation_energy_with_fermi_level_in_mid_gap_eV": 0.21, "growth_for_these_energies": {"favours_the_defect": "most", "chemical_potentials_from_elements_at_0_K_eV": {"Mg": -3.37, "Cu": -0.59}, "in_equilibrium_with": ["the phases into which the crystal would decompose, in its place", "solid CuS₂ from the Materials Project", "solid Sb₂S₃ from the Materials Project", "solid Cu₉Sb₄S₁₂ (structure by analogy)", "solid MgS from the Materials Project"]}}, "structure": {"cell": {"a": 6.282, "c": 18.16}, "sites": [["Cu", "6c", 0, 0, 0.0752], ["Sb", "6c", 0, 0, 0.3345], ["S", "18f", 0.0033, 0.3522, 0.9168]], "relaxed_in": "r²SCAN+rVV10", "starting_structure": "a calculated one from the Alexandria database"}, "ground_state": {"method": "r²SCAN+rVV10", "program": "our DFT code", "energy_above_hull_meV_per_atom": 38, "magnetic_order": "none"}, "notes_on_the_results": {"notes": ["Aligned by the mean electrostatic potential, HSE06's valence-band top lies 0.46 eV below r²SCAN+rVV10's, and its conduction-band bottom 0.11 eV above r²SCAN+rVV10's, whose gap is 0.30 eV with the supercell's settings. These values leave out spin–orbit coupling, which narrows the ground state's gap by 0.02 eV. Unless it is said below, a deep level stays put while those edges move, so its depth changes by that edge's shift.", "The level (+1/0) is shallow: no deeper state of its electron was found by a search that began in PBEsol, and a hydrogen-like model with a calculated band mass of 0.13 free-electron masses binds it by under 0.01 eV.", "At a charge of +1, it has 6 S at 2.52 to 2.78 Å, where Cu had 3 S at 2.21 Å, and lies 1.2 Å off the site.", "These energies put the crystal 38 meV per atom above its competing phases of other formulas, so it is taken as level with them, which narrows the chemical potentials' range or fixes them.", "With the Fermi level less than 0.23 eV above the valence-band top its energy is below zero, so it would form until it had pushed the Fermi level back. The supercell's shape and volume were held, and the strain around this Mg reaches its images, so the formation energies may be too high or too low."], "on_the_method": {"known_error": "Twenty donors' levels were 0.15 eV from measured ones on average, but the seven deeper than 0.1 eV were 0.4 off and the worst 1.4; formation energies were 0.5 eV off for Schottky and Frenkel pairs, nearly all in halides, and a like calculation of neutral oxygen vacancies was 0.8 eV off."}}, "run_times": {"this_property": ["Our DFT code, r²SCAN single point, 2 runs (10 atoms): 8 s (4×4×4 k-mesh) and 12 s (200 k-points) on 4 vCPUs (AMD EPYC).", "Our DFT code, r²SCAN single point with band energies (10 atoms, 100 k-points, bands at 112 k-points): 9 s on 16 vCPUs (AMD EPYC).", "Our DFT code, r²SCAN single point with band energies (10 atoms, 100 k-points, bands at 13 k-points): 15 s on 4 vCPUs (AMD EPYC).", "Our DFT code, HSE06 single point with band energies (10 atoms, 81 k-points, bands at 2 k-points): 77 s on 16 vCPUs (AMD EPYC).", "Our DFT code, HSE06 single point (10 atoms, 81 k-points): 57 s on 16 vCPUs (AMD EPYC).", "Our DFT code, r²SCAN single point with band energies (10 atoms, 98 k-points, bands at 4 k-points): 6 s on 4 vCPUs (AMD EPYC).", "Our DFT code, r²SCAN DFPT permittivity and Born charges with their ground state (10 atoms, 50 k-points): 2.4 min on 16 vCPUs (AMD EPYC).", "Our DFT code, r²SCAN DFPT Γ-point phonons with their ground state (10 atoms, 50 k-points): 8.3 min on 16 vCPUs (AMD EPYC).", "pydefect, finite-size charge corrections, 10 runs: 2 to 3 s each on 4 vCPUs (AMD EPYC), summing to 22 s.", "Its runs, timed or not, include those on the perfect crystal, and any on an element, but not those behind its hull of competing phases."]}}